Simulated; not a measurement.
{"formula": "Ba2SrGa", "space_group": "P4/mmm", "property": "relaxed structure and formation energy", "method": {"name": "r²SCAN", "program": "dft", "known_error": "On alloys and other crystals with few anions or none in our tests, it missed measured formation enthalpies by 0.05 eV per atom and volumes by 1.5% on average. Its competing phases and elements may have used any of our builds. Put on one zero, their energies agreed within 0.13 meV per atom in nine of ten, but about one magnetic run in fifty ended in another state."}, "notes": ["A learned potential took the relaxation's first steps, and DFT finished it. No distortion of lower symmetry was looked for, except any that an order of spins or orbitals brings, so the crystal may be unstable against one.", "The states at the Fermi level are averaged over about 0.1 eV."], "structure": {"cell": {"a": 4.144, "c": 10.994}, "sites": [["Ba", "2g", 0, 0, 0.3266], ["Sr", "1c", 0.5, 0.5, 0], ["Ga", "1d", 0.5, 0.5, 0.5]], "relaxed_in": "r²SCAN", "before_relaxation": {"source": "a calculated one from the Alexandria database", "space_group": "P4/mmm", "cell": {"a": 4.189, "c": 10.632}, "sites": [["Ba", "2g", 0, 0, 0.3203], ["Sr", "1c", 0.5, 0.5, 0], ["Ga", "1d", 0.5, 0.5, 0.5]]}}, "values": {"formation_energy_eV_per_atom": null, "cohesive_energy_eV_per_atom": 2.41, "band_gap_eV": 0.0, "states_at_fermi_level_per_eV_per_atom": 0.6, "unenhanced_sommerfeld_coefficient_mJ_per_K2_per_mol_of_atoms": 1.42, "density_g_per_cm3": 3.8, "volume_Å3_per_atom": 47.21, "magnetic_order": "antiferromagnetic", "kind_of_order_is_decided_in_this_method": false, "net_moment_μB_per_formula_unit": 0.0, "dimensions_of_bonding": 3, "is_polar": false, "nearest_neighbours_Å": {"Ba–Ga": 3.5, "Sr–Sr": 4.14}, "neighbours": {"Ba": "4 Ga at 3.50 Å, 5 Ba (1 at 3.81 and 4 at 4.14 Å) and 4 Sr at 4.63 Å", "Sr": "4 Sr at 4.14 Å and 8 Ba at 4.63 Å [cuboctahedron]", "Ga": "8 Ba at 3.50 Å [cube]"}, "energy_above_hull_meV_per_atom": null}, "notes_on_the_results": {"notes": ["The energy above the hull has no value, since the competing phases weren't searched for spins that no one atom holds, which could lower them too. Nor were the elements, so the formation energy, which such spins could change by much of its size, has no value either.", "The magnetic order is undecided, since the lowest states are too close to rank with confidence. The spin density's absolute value adds up to 1.44 μB per formula unit, and the moments within atomic spheres, without their signs, to 0.31. Before it's relaxed, this state lies 9.5 meV per atom below the one without spin. DFT often gives a metal weak moments that the real one lacks, so this one's may not be real."]}, "run_times": {"relaxation_and_ground_state": ["The learned potential PET-MAD, first guess at the structure, which DFT may not use (4 atoms): 14 s on 4 vCPUs (AMD EPYC).", "r²SCAN single point, 9 runs: from 6 s (4 atoms, 196 k-points, light settings) to 27 s (8 atoms, 98 k-points, spin-polarised, light settings) on 4 vCPUs, summing to 2.0 min.", "r²SCAN relaxation, 2 runs (4 atoms, 196 k-points, spin-polarised, 4 steps): 30 to 31 s each on 4 vCPUs (AMD EPYC).", "r²SCAN relaxation (4 atoms, 1,152 k-points, 5 steps): 15 s on 16 vCPUs (AMD EPYC).", "r²SCAN single point, 13 runs: from 4 s (4 atoms, 128 k-points, light settings) to 5.6 min (4 atoms, 1,152 k-points, spin-polarised) on 4 vCPUs (Intel Xeon), summing to 11 min.", "r²SCAN relaxation, 2 runs (8 atoms, spin-polarised): 59 s (98 k-points, 5 steps) and 2.6 min (576 k-points, 4 steps) on 4 vCPUs (Intel Xeon).", "r²SCAN single point with band energies (8 atoms, 576 k-points, bands at 70 k-points, spin-polarised): 3.3 min on 4 vCPUs (Intel Xeon).", "Together these used 87 vCPU-minutes."]}}